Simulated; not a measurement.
{"formula": "PbAm2Si2S8", "space_group": "Cc", "property": "relaxed structure and formation energy", "method": {"name": "r²SCAN", "program": "dft", "known_error": "On compounds of Pa to Cm in our tests, with or without rVV10, it missed over 50 measured formation enthalpies by 0.07 to 0.08 eV per atom and 147 volumes by 2.2% on average."}, "notes": ["DFT took every step of the relaxation. No distortion of lower symmetry was looked for, except any that an order of spins or orbitals brings, so the crystal may be unstable against one.", "The values with spin–orbit coupling rest on a further run, with no atom moved and the spins started along c. All the others leave it out. With Pa to Cm we haven't tested the coupling's effect on the formation energy against measurement, and it can differ much between functionals and between programs.", "The hull is built from a list of measured and predicted phases of these elements, in the same method. Most of those were relaxed by a learned potential and then loosely by DFT, which in a few left the potential's cell as it was.", "In our tests the cohesive energies of Th to Cm missed by up to 1 eV per atom.", "Without spin–orbit coupling, which lowers free atoms of Tl, Pb, Bi and Po, the cohesive energy is too high.", "The density takes Am's mass number as 243.", "A label such as Am1 counts that element's sites, in the structure's order.", "Our list of phases has no other structure of this formula, so none was compared.", "Nearly all the compounds of Am from which the hull is built are copies of like elements' compounds, so a missing competing phase is likelier than usual.", "A partly filled 5f shell has several states in r²SCAN, and a calculation can end in one that is up to 0.1 eV per atom above the lowest, with another gap and another ranking of the magnetic orders. In our tests against measurement, r²SCAN bound trivalent americium too weakly, by about 0.8 eV for each Am atom, and tetravalent by 0.4. So it can make americium divalent where it really isn't.", "The moments on americium are the spins alone, without the orbital moment. In trivalent americium, the usual kind, the orbital moment cancels the spin, so americium may really have no moment.", "Americium has no stable isotope, so this crystal is radioactive.", "r²SCAN can choose the wrong magnetic order, or give one to a crystal that really has none."], "values": {"formation_energy_eV_per_atom": -1.245, "energy_above_hull_meV_per_atom": 0, "cohesive_energy_eV_per_atom": 4.35, "band_gap_eV": 0.2, "gap_is_direct": false, "least_direct_gap_eV": 0.22, "density_g_per_cm3": 5.39, "volume_Å3_per_atom": 23.85, "magnetic_order": "ferromagnetic", "kind_of_order_is_decided_in_this_method": true, "net_moment_μB_per_formula_unit": 12.0, "formation_energy_with_spin_orbit_eV_per_atom": -1.241, "band_gap_with_spin_orbit_eV": 0.17, "dimensions_of_bonding": 3, "is_polar": true, "nearest_neighbours_Å": {"Si–S": 2.11, "Am–S": 2.78, "Pb–S": 2.85}, "neighbours": {"Pb": "7 S at 2.85 to 3.41 Å [1 more S at 3.61 Å]", "Am1 and Am2": "8 S at 2.78 to 3.16 Å", "Si1 and Si2": "4 S at 2.11 to 2.14 Å [SiS₄ tetrahedron, angles 104 to 115°]", "S1": "1 Si at 2.12 Å, 2 Pb at 2.85 and 3.06 Å and 1 Am at 3.05 Å", "S2, S6 and S8": "1 Si at 2.12 to 2.13 Å, 1 Pb at 2.85 to 3.17 Å and 2 Am at 2.86 to 3.16 Å", "S3": "1 Si at 2.14 Å and 3 Am (1 at 2.89, 1 at 2.96 and 1 at 3.07 Å)", "S4 and S5": "1 Si at 2.12 Å, 2 Am at 2.81 to 3.10 Å and 1 Pb at 3.21 to 3.41 Å", "S7": "1 Si at 2.11 Å and 2 Am at 2.78 and 2.92 Å"}, "shortest_distances_of_other_pairs_Å": {"Am–Si": 3.55, "Pb–Si": 3.7}, "lowest_mixture_of_other_formulas": [{"formula": "PbSiS3", "space_group": "P2_1/c", "share_of_atoms": 0.385, "formation_energy_eV_per_atom": -0.756, "structure_is_by_analogy": true}, {"formula": "Am3S4", "space_group": "I-43d", "share_of_atoms": 0.253, "formation_energy_eV_per_atom": -2.149, "structure_is_by_analogy": true}, {"formula": "SiS2", "space_group": "Ibam", "share_of_atoms": 0.231, "formation_energy_eV_per_atom": -0.759, "structure_is_from": "the Materials Project"}, {"formula": "Am10S19", "space_group": "P4_2/n", "share_of_atoms": 0.131, "formation_energy_eV_per_atom": -1.735, "structure_is_by_analogy": true}], "energy_above_that_mixture_meV_per_atom": -7}, "structure": {"cell": {"a": 15.425, "b": 9.115, "c": 10.079, "beta": 118.94}, "sites": [["Pb", "4a", 0, 0.0824, 0], ["Am", "4a", 0.1637, 0.4453, 0.4859], ["Am", "4a", 0.3172, 0.0995, 0.9872], ["Si", "4a", 0.072, 0.266, 0.7154], ["Si", "4a", 0.2526, 0.2385, 0.2631], ["S", "4a", 0.0933, 0.0556, 0.8166], ["S", "4a", 0.109, 0.3299, 0.1726], ["S", "4a", 0.219, 0.3493, 0.7972], ["S", "4a", 0.2492, 0.0197, 0.1899], ["S", "4a", 0.3214, 0.2402, 0.5029], ["S", "4a", 0.3262, 0.3665, 0.1703], ["S", "4a", 0.4931, 0.0957, 0.2869], ["S", "4a", 0.4959, 0.2352, 0.975]], "relaxed_in": "r²SCAN", "before_relaxation": {"source": "a guess, made by putting other elements into another crystal's structure, with its cell estimated from like compounds, by learned potentials and a fit to DFT's volumes", "space_group": "Cc", "cell": {"a": 15.518, "b": 9.027, "c": 10.147, "beta": 119.08}, "sites": [["Pb", "4a", 0, 0.0835, 0], ["Am", "4a", 0.165, 0.4418, 0.4921], ["Am", "4a", 0.3213, 0.0981, 0.9998], ["Si", "4a", 0.078, 0.2654, 0.7263], ["Si", "4a", 0.2534, 0.2371, 0.2688], ["S", "4a", 0.0986, 0.0529, 0.8277], ["S", "4a", 0.1102, 0.3298, 0.1813], ["S", "4a", 0.2239, 0.3499, 0.8033], ["S", "4a", 0.2566, 0.0146, 0.2034], ["S", "4a", 0.3207, 0.2414, 0.5086], ["S", "4a", 0.3256, 0.3676, 0.1747], ["S", "4a", 0.4967, 0.0957, 0.2946], ["S", "4a", 0.5, 0.2329, 0.9857]]}}, "notes_on_the_results": {"notes": ["Through its 7 S, Pb shares edges with 2 Am and 3 Si, and corners with 2 Pb, 8 Am and 1 Si. Through its 8 S, Am1 shares edges with 3 Am and 4 Si, and corners with 5 Pb and 4 Am. Through its 8 S, Am2 shares edges with 2 Pb, 1 Am and 4 Si, and corners with 3 Pb and 6 Am. Through its 4 S, Si1 shares edges with 1 Pb and 4 Am, and a corner with 1 Pb. Through its 4 S, Si2 shares edges with 2 Pb and 4 Am.", "The formation energy is relative to fcc Pb, distorted double hcp Am (antiferromagnetic in r²SCAN, unlike the real metal), diamond Si and orthorhombic S₈.", "The relaxed crystal is itself among the listed phases, one built by analogy with a form of PbNd₂Si₂S₈.", "The band gap is indirect, from a point near k = (0.15, 0, −0.43) to the zone-boundary point k = (0.5, 0.5, 0). Both edges of the gap belong to the majority spin. The least direct gap within one spin lies at a point near k = (0.38, 0.55, −0.05). r²SCAN puts the filled 5f levels of americium too high and the empty ones too low, so the real gap may be much wider than r²SCAN's. Here k is in the reciprocal axes of the conventional cell.", "Spin–orbit coupling changes the gap by at most a third, and on average narrows the direct gaps by under a third of the least one, so the bands are taken not to be inverted by it."]}, "run_times": {"relaxation_and_ground_state": ["r²SCAN single point, 16 runs (spin-polarised): from 54 s (26 atoms, 36 k-points, light settings) to 26 min (104 atoms, 12 k-points, light settings) on 16 vCPUs, summing to 72 min.", "r²SCAN relaxation (26 atoms, 36 k-points, spin-polarised, 10 steps): 17 min on 16 vCPUs (Intel Xeon).", "r²SCAN single point with band energies, 4 runs (26 atoms, spin-polarised): from 2.0 min (72 k-points, bands at 30 k-points) to 11 min (72 k-points, bands at 71 k-points) on 16 vCPUs, summing to 21 min.", "r²SCAN+SOC single point with band energies, 2 runs (26 atoms, 24 k-points): 12 min (bands at 17 k-points) and 90 min (with a search for the band edges over many further k-points) on 16 vCPUs (Intel Xeon).", "Together these used 56 vCPU-hours."]}}